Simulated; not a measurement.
{"formula": "Ca3Al2(SeO3)6", "space_group": "R-3c", "property": "electric field gradients and quadrupole couplings", "method": {"name": "r²SCAN", "program": "dft", "known_error": "In our tests on 74 crystals, 83 quadrupole couplings of various elements lay typically 10% from the measured ones, and within 25% four times in five, though small ones can be far off."}, "notes": ["The gradients are for atoms at rest. Vzz is the tensor's principal value of largest size. A coupling is the size of eQVzz/h, for the isotope's tabulated quadrupole moment Q (Stone, IAEA, INDC(NDS)-0833, 2021). A site's number counts its element's sites in the structure's order.", "The remaining notes are on the crystal's structure and ground state.", "The gap in r²SCAN is typically 20 to 30% too narrow, by our tests."], "values": {"sites": {"Ca": {"Vzz_1e21_V_per_m2": 2.28, "asymmetry": 0.73, "isotope": "43Ca", "quadrupole_coupling_size_MHz": 2.25, "highest_NQR_line_MHz": 0.455}, "Al1": {"Vzz_1e21_V_per_m2": -0.33, "asymmetry": 0.0, "Vzz_axis": "along c", "isotope": "27Al", "quadrupole_coupling_size_MHz": 1.16, "highest_NQR_line_MHz": 0.349}, "Al2": {"Vzz_1e21_V_per_m2": -0.157, "asymmetry": 0.0, "Vzz_axis": "along c", "isotope": "27Al", "quadrupole_coupling_size_MHz": 0.555, "highest_NQR_line_MHz": 0.167}, "Se": {"Vzz_1e21_V_per_m2": -36.9, "asymmetry": 0.14}, "O1": {"Vzz_1e21_V_per_m2": 13.6, "asymmetry": 0.19, "isotope": "17O", "quadrupole_coupling_size_MHz": 8.45, "highest_NQR_line_MHz": 2.52}, "O2": {"Vzz_1e21_V_per_m2": 14.7, "asymmetry": 0.1, "isotope": "17O", "quadrupole_coupling_size_MHz": 9.11, "highest_NQR_line_MHz": 2.73}, "O3": {"Vzz_1e21_V_per_m2": 13.5, "asymmetry": 0.44, "isotope": "17O", "quadrupole_coupling_size_MHz": 8.36, "highest_NQR_line_MHz": 2.42}}}, "structure": {"cell": {"a": 8.452, "c": 38.106}, "sites": [["Ca", "18e", 0.4112, 0, 0.25], ["Al", "6a", 0, 0, 0.25], ["Al", "6b", 0, 0, 0], ["Se", "36f", 0.0058, 0.2905, 0.8039], ["O", "36f", 0.0504, 0.1982, 0.0305], ["O", "36f", 0.057, 0.2263, 0.3899], ["O", "36f", 0.0925, 0.213, 0.2207]], "relaxed_in": "r²SCAN", "starting_structure": "a guess, made by putting other elements into another crystal's structure, and relaxing or resizing it with learned potentials"}, "ground_state": {"method": "r²SCAN", "program": "dft", "energy_above_hull_meV_per_atom": 0, "magnetic_order": "none"}, "notes_on_the_results": {"notes": ["By Löwdin's projections, Al1's p orbital along the axis of Vzz holds 0.44 electrons, and the two across it 0.44 each on average; Al2's p orbital along the axis of Vzz holds 0.44 electrons, and the two across it 0.44 each on average. These counts move charge from anions to cations, so they compare only between sites with like neighbours, and to about 0.03 electron. In our tests an imbalance of under 0.2 electron followed the gradient poorly."]}, "run_times": {"this_property": ["r²SCAN single point with electric field gradients (58 atoms, 49 k-points): 12 s on 16 vCPUs (AMD EPYC).", "r²SCAN single point (58 atoms, 49 k-points): 18 s on 16 vCPUs (AMD EPYC).", "Together these used 8.0 vCPU-minutes."]}}